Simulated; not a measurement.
{"formula": "MnRuIr3", "space_group": "C2/m", "property": "electric field gradients and quadrupole couplings", "method": {"name": "r²SCAN", "program": "dft", "known_error": "These runs use the DFT code's usual PAW data, as the ground state did."}, "notes": ["The gradients are for atoms at rest. Vzz is the tensor's principal value of largest size. A coupling is the size of eQVzz/h, for the isotope's tabulated quadrupole moment Q (Stone, IAEA, INDC(NDS)-0833, 2021). A site's number counts its element's sites in the structure's order.", "Spin–orbit coupling is left out, which can move the gradients at and beside Ir. In our tests it moved some heavy elements' by next to nothing, and Bi's in Bi₂Se₃ by over half.", "The gradients are those of the magnetic state, whose order, uneven filling of the orbitals or slight distortion can give a site a gradient or an asymmetry that the structure's symmetry forbids. Where it makes a site's atoms differ, the largest is given. An NQR line leaves out the hyperfine field of that order, which would split it.", "The remaining notes are on the crystal's structure and ground state.", "r²SCAN can give a metal moments that are too large, or that the real one lacks, and can choose the wrong order."], "caution": "Some of these results are doubtful; see the notes after them.", "values": {"sites": {"Mn": {"Vzz_1e21_V_per_m2": -1.26, "asymmetry": 0.94, "isotope": "55Mn", "quadrupole_coupling_size_MHz": 10.1, "highest_NQR_line_MHz": 2.69}, "Ru": {"Vzz_1e21_V_per_m2": -1.45, "asymmetry": 0.33, "isotope": "101Ru", "quadrupole_coupling_size_MHz": 16.2, "highest_NQR_line_MHz": 4.74}, "Ir1": {"Vzz_1e21_V_per_m2": -0.69, "asymmetry": 0.91, "Vzz_axis": "at 16° to its shortest bond (to Ir)", "isotope": "191Ir", "quadrupole_coupling_size_MHz": 13.5, "highest_NQR_line_MHz": 7.63}, "Ir2": {"Vzz_1e21_V_per_m2": 6.86, "asymmetry": 0.3, "Vzz_axis": "at 46° to its shortest bond (to Ru)", "isotope": "191Ir", "quadrupole_coupling_size_MHz": 135, "highest_NQR_line_MHz": 68.7}, "Ir3": {"Vzz_1e21_V_per_m2": 3.08, "asymmetry": 0.14, "Vzz_axis": "at 40° to its shortest bond (to Mn)", "isotope": "191Ir", "quadrupole_coupling_size_MHz": 60.7, "highest_NQR_line_MHz": 30.5}}}, "structure": {"cell": {"a": 13.689, "b": 3.837, "c": 5.385, "beta": 100.59}, "sites": [["Mn", "4i", 0.1999, 0, 0.3493], ["Ru", "4i", 0.401, 0, 0.958], ["Ir", "4i", -0.0003, 0, 0.2454], ["Ir", "4i", 0.2, 0, 0.8501], ["Ir", "4i", 0.3983, 0, 0.4529]], "relaxed_in": "r²SCAN", "starting_structure": "a calculated one from the Alexandria database"}, "ground_state": {"method": "r²SCAN", "program": "dft", "energy_above_hull_meV_per_atom": 52, "magnetic_order": "antiferromagnetic"}, "notes_on_the_results": {"notes": ["At Ir1, a coarser mesh of k-points changes the gradient by 6%.", "By Löwdin's projections in the DFT code, Ir1's d orbitals hold 7.84 electrons, and dxy + dx²−y² − (dxz + dyz)/2 − dz² is +0.04, with z along the axis of Vzz; Ir2's d orbitals hold 7.93 electrons, and dxy + dx²−y² − (dxz + dyz)/2 − dz² is −0.07, with z along the axis of Vzz; Ir3's d orbitals hold 7.94 electrons, and dxy + dx²−y² − (dxz + dyz)/2 − dz² is −0.06, with z along the axis of Vzz. These counts move charge from anions to cations, so they compare only between sites with like neighbours, and to about 0.03 electron. A positive imbalance makes Vzz more positive, but uneven p orbitals, which aren't counted, often outweigh it.", "The gradient at Ir1, Ir2 and Ir3 is less sure than the known error says.", "At Mn and Ru, a coarser mesh of k-points may change the gradient by up to a quarter, or by 0.04 × 10²¹ V/m² where it is small.", "Where the asymmetry is near 1, Vzz's sign and axis say little."]}, "run_times": {"this_property": ["r²SCAN single point with electric field gradients (20 atoms, 660 k-points, spin-polarised): 6.2 min on 16 vCPUs (Intel Xeon).", "r²SCAN single point with electric field gradients on a coarser k-mesh as a check (20 atoms, 336 k-points, spin-polarised): 3.3 min on 16 vCPUs (Intel Xeon).", "r²SCAN single point (20 atoms, 378 k-points, spin-polarised): 4.8 min on 16 vCPUs (Intel Xeon).", "Together these used 3.8 vCPU-hours."]}}